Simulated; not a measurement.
{"formula": "Zr5Au4In", "space_group": "P4/mmm", "property": "a calculation that gave no result", "of": {"calculation": "a calculation of field gradients", "settings": {"element": "Au", "spin_orbit": false}}, "method": {"name": "a calculation of field gradients, for the crystal as relaxed in r²SCAN", "program": "dft"}, "caution": "The crystal's structure or ground state is in some doubt; see the notes after the results.", "structure": {"cell": {"a": 3.12, "c": 20.6}, "sites": [["Zr", "1a", 0, 0, 0], ["Zr", "2g", 0, 0, 0.1962], ["Zr", "2g", 0, 0, 0.3914], ["Au", "2h", 0.5, 0.5, 0.0979], ["Au", "2h", 0.5, 0.5, 0.2942], ["In", "1d", 0.5, 0.5, 0.5]], "relaxed_in": "r²SCAN", "starting_structure": "a calculated one from the Alexandria database"}, "ground_state": {"method": "r²SCAN", "program": "dft", "energy_above_hull_meV_per_atom": 57, "magnetic_order": "ferrimagnetic", "kind_of_order_is_decided_in_this_method": false}, "notes_on_the_results": {"notes": ["The electrons settled in another state when they were calculated again.", "The remaining notes are on the crystal's structure and ground state.", "The magnetic order is undecided, since the lowest states are too close to rank with confidence. DFT often gives a metal weak moments that the real one lacks, so this one's may not be real."]}, "run_times": {"this_calculation": ["r²SCAN single point with electric field gradients, 2 runs (10 atoms, 2,028 k-points, spin-polarised, 800 eV cutoff): 4.8 to 6.3 min each on 16 vCPUs (AMD EPYC)."]}}